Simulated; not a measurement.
{"formula": "CoAsS", "space_group": "Pca2_1", "property": "spontaneous polarisation and its reversal", "method": {"name": "r²SCAN, with a search for a non-polar structure from which the Berry phase could be followed, at 0 K", "program": "The DFT code, with our own scripts for that search", "known_error": "In our tests on eight crystals a second program repeated the reference's energy within about 4 meV per atom, but those references all had sound paths to their crystals, and lay less than 200 meV per atom above them."}, "notes": ["The reference was relaxed with its symmetry held, and is given with its own axes, origin and order of sites.", "References were sought only in the crystal's primitive cell. An antipolar order that needs a larger cell wasn't tried, and could lie far lower, even below the crystal.", "The remaining notes are on the crystal's structure and ground state.", "A real form can lie above another if it is made at high pressure or temperature. DFT can also misrank two forms, as r²SCAN puts rutile above anatase, and hcp Co above bcc.", "The gap in r²SCAN is typically 20 to 30% too narrow, by our tests."], "caution": "Some of these results are doubtful; see the notes after them.", "values": {"spontaneous_polarisation_μC_per_cm2": null, "switching_barrier_upper_bound_meV_per_atom": null, "polar_well_depth_upper_bound_meV_per_atom": null, "ideal_switching_field_upper_bound_MV_per_cm": null, "reference_energy_above_the_crystal_meV_per_atom": 437, "reference_structure": {"space_group": "Pbcm", "cell": {"a": 5.63, "b": 5.651, "c": 6.612}, "sites": [["Co", "4d", 0.2409, 0.1232, 0.25], ["As", "4d", 0.3915, 0.4829, 0.25], ["S", "4d", 0.1115, 0.7651, 0.25]]}}, "structure": {"cell": {"a": 5.561, "b": 5.567, "c": 5.556}, "sites": [["Co", "4a", 0.0051, 0.2408, 0], ["As", "4a", 0.1198, 0.6305, 0.1178], ["S", "4a", 0.1175, 0.1307, 0.3808]], "relaxed_in": "r²SCAN", "starting_structure": "a measured one from the Crystallography Open Database"}, "ground_state": {"method": "r²SCAN", "program": "dft", "energy_above_hull_meV_per_atom": 6, "magnetic_order": "none"}, "notes_on_the_results": {"notes": ["No polarisation or barrier is given. The reference is a non-polar structure halfway to the reversed crystal, but it has no gap, or one under 0.15 eV, in r²SCAN (whose gaps are usually too narrow). Each atom is taken straight to a nearby place of its kind in the reversed copy, so routes on which a group turns far, and most on which layers slide, aren't tried.", "Another reference, in space group Pbcm, lies 545 meV per atom above the crystal. It gives no polarisation, since it has no gap, or one under 0.15 eV, in r²SCAN (whose gaps are usually too narrow).", "Another reference, in space group Pbcm, lies 601 meV per atom above the crystal. It gives no polarisation, since it has no gap, or one under 0.15 eV, in r²SCAN (whose gaps are usually too narrow).", "The reference lies so high that it says little of how firmly the crystal is polar, and no depth is given for the polar well.", "The search went on to far references, which take a large shear, or a shift of over 1.2 Å for some atom or 0.56 Å as a root mean square, but any that DFT was given couldn't be relaxed, or changed too far as it relaxed.", "The remaining notes are on the crystal's structure and ground state.", "The crystal lies 6 meV per atom above another structure of this formula, one from the Materials Project in space group Pmn2_1."]}, "run_times": {"this_property": ["r²SCAN relaxation, 5 runs (12 atoms): from 24 s (54 k-points, 9 steps) to 45 s (48 k-points, 19 steps) on 4 vCPUs (AMD EPYC), summing to 2.9 min.", "r²SCAN relaxation, 8 runs (12 atoms): from 12 s (240 k-points, 7 steps) to 44 s (480 k-points, 6 steps) on 16 vCPUs, summing to 2.8 min.", "r²SCAN single point, 2 runs (12 atoms): 25 s (480 k-points) and 27 s (490 k-points) on 4 vCPUs (AMD EPYC).", "The learned potential PET-OMat, screening of polarisation-switching paths (12 atoms, 2 paths): 25 s on 4 vCPUs (AMD EPYC).", "Together these used 62 vCPU-minutes."]}}